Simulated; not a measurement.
{"formula": "Ti2Au6In", "space_group": "C2/m", "property": "Bader charges", "method": {"name": "r²SCAN, with Bader's analysis of the density", "program": "our DFT code", "known_error": "In our tests on over 100 crystals, our DFT code's and VASP's mean charges of an element differed by 0.01 e in the median, and by about 0.3 e at most, in perchlorates, where our DFT code's match a calculation with all the electrons."}, "notes": ["Sites are numbered by element in the order of the structure's list, and are given only where an element's atoms differ by 0.05 e or more.", "A Bader charge is not an oxidation state: in a salt it's usually smaller, and in an alloy it also counts how the atoms share the space.", "Our own script averages the atoms' charges, and gives any maximum of the density on a bond between two like atoms of a non-metal or metalloid to those atoms.", "Electrons between the atoms, as in an electride, count as an atom's unless the density has a maximum there.", "The values leave out spin–orbit coupling."], "values": {"mean_charges_e": {"Ti": 1.58, "Au": -0.67, "In": 0.88}, "charges_of_unlike_sites_e": {"Au1": -0.56, "Au2": -0.73}, "mean_basin_volumes_Å3": {"Ti": 10.2, "Au": 20.4, "In": 15.1}}, "structure": {"cell": {"a": 4.903, "b": 15.008, "c": 4.931, "beta": 119.58}, "sites": [["Ti", "4g", 0, 0.1644, 0], ["Au", "4i", 0.3286, 0, 0.1677], ["Au", "8j", 0.1617, 0.3303, 0.3272], ["In", "2c", 0, 0, 0.5]], "relaxed_in": "r²SCAN", "starting_structure": "a calculated one from the Alexandria database"}, "ground_state": {"method": "r²SCAN", "program": "our DFT code", "energy_above_hull_meV_per_atom": 55, "magnetic_order": "none"}, "run_times": {"this_property": ["Our DFT code, r²SCAN single point with Bader charges (9 atoms, 600 k-points): 18 s on 16 vCPUs (AMD EPYC)."]}}